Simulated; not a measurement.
{"material": "amorphous Mg₂Ta₂O₇ on SiGe", "family": "amorphous insulators on silicon, germanium and other cubic channels", "design": {"channel": "SiGe", "host": "Mg", "guest": "Ta", "share": 0.5, "nitrogen": 0}, "what": "one periodic stack of amorphous Mg₂Ta₂O₇ and SiGe(001), with two interfaces", "formula": "Mg22Ta22Ge44O93Si44", "method": "A stack is periodic, with two abrupt interfaces on SiGe(001), and has no native oxide, interlayer, hydrogen or fixed charge. The insulator has just enough extra anions to take the electrons of the faces' cut bonds. The channel is an unstrained, ordered cell of eight atoms, and not a random alloy. The insulator was melted and quenched between the faces by the learned potential PET-MAD, with every mass set to 25 u, under restraints that keep the channel whole, its back bonds free of anions, the anions apart and the film unpolarised. Then r²SCAN relaxed it for up to about eight steps at one k-point, with the channel's inner planes held, and lined up the two sides by the potentials at their atoms. The insulator's edges are medians over 6 cells of the glass alone, which PET-MAD quenched and r²SCAN relaxed. They are from PBE0 with 1/ε∞ of exact exchange, in one snapshot of PET-MAD's zero-point and 300 K vibrations. The channel's edges are HSE06's at r²SCAN's lattice, with the valence edge raised as spin–orbit coupling raises r²SCAN's. The code is our DFT code, but for the channel's lattice and spin–orbit shift and the glass's ε∞, which are VASP's.", "check_against_measurements": {"summary": "This method failed its check, against internal photoemission from one group on 12 channels and photoemission from seven groups on silicon. Between channels, a change in the insulator's conduction edge over the channel's valence edge was 0.68 eV off (root mean square), where 0.5 was allowed and predicting no change gives 0.70. A change of insulator was 0.69 eV off for electrons, against 0.64, and 0.87 for holes, against 0.92. Without silica, both were about twice as far off as predicting no change. Against internal photoemission, the conduction edges of insulators other than silica lay 0.5 eV too low on silicon, on average, and 0.5 eV too high on germanium. Barriers for holes were 0.7 eV too high on average, and Al₂O₃'s and HfO₂'s on silicon 0.9 to 2.3 eV too high. Nine of the alloy channels weren't compared, SiGe among them. The channel's gap, which the barrier for electrons subtracts, is unchecked, as are the density, the permittivity and the bonds.", "properties": {}}, "caveats": ["The potential feels no long-range field, and it sets where the ions near the interface end up, and so the interface's dipole. Melting eight pairs again in r²SCAN moved their mean barriers by up to 0.7 eV, and the standard errors leave that out.", "A stack has a gap if r²SCAN gives it over 0.3 eV at its one k-point. The others are averaged in, and the mean is unsound if they are the majority.", "By our own rule, a cell is partly crystallised if its cations' strongest Bragg peak is over half a perfect crystal's. Glassy ones have 0.15 to 0.4 of it, and some lie between.", "The hybrid's gaps of these glasses can miss those of real films by about 2 eV either way. Silica's is 9.9 eV against a measured 8.9 (Afanas'ev and Stesmans, 2000)."], "this_stack": {"electron_barrier_ev": 1.663, "hole_barrier_ev": 3.75, "r2scan_gap_at_one_k_point_ev": 0.303}, "mean_of_all_stacks": {"electron_barrier_ev": 1.897, "hole_barrier_ev": 3.516, "percent_with_a_gap": 100.0}, "partly_crystallised": false, "strongest_bragg_peak_of_the_cations": 0.238, "mean_atom_of_the_channel_faces": {"bonds_to_insulator_anions": 2.125, "bonds_to_insulator_cations": 0.125, "bonds_along_the_face": 0.0, "share_with_under_four_bonds": 0.125}, "largest_force_left_ev_angstrom": 0.273, "quench_ps": 13.8, "structure_from_learned_potential": {"lattice_angstrom": [[11.106, 0.0, 0.0], [0.0, 11.106, 0.0], [0.0, 0.0, 31.641]], "sites_fractional": [["Si", 0.0296, 0.0064, 0.4385], ["Ge", 0.2275, 0.2332, 0.4285], ["Si", 0.0295, 0.5141, 0.4422], ["Ge", 0.2303, 0.7334, 0.4291], ["Si", 0.502, 0.9867, 0.4584], ["Ge", 0.7188, 0.2145, 0.4548], ["Si", 0.5353, 0.5044, 0.4388], ["Ge", 0.7291, 0.7422, 0.4316], ["Si", 0.1097, 0.3778, 0.3909], ["Ge", 0.3913, 0.112, 0.397], ["Si", 0.1204, 0.878, 0.3884], ["Ge", 0.3875, 0.6119, 0.3953], ["Si", 0.6297, 0.3578, 0.3965], ["Ge", 0.8721, 0.1197, 0.4016], ["Si", 0.6023, 0.8834, 0.3947], ["Ge", 0.8815, 0.6163, 0.3971], ["Si", 0.9915, 0.2425, 0.3519], ["Ge", 0.2532, 0.0043, 0.35], ["Si", 0.9974, 0.7455, 0.3504], ["Ge", 0.2475, 0.4986, 0.3507], ["Si", 0.501, 0.2476, 0.3516], ["Ge", 0.7449, 0.9994, 0.3534], ["Si", 0.4989, 0.7478, 0.3507], ["Ge", 0.7473, 0.4943, 0.3527], ["Si", 0.1223, 0.125, 0.3071], ["Ge", 0.3778, 0.375, 0.3071], ["Si", 0.1223, 0.625, 0.3071], ["Ge", 0.3778, 0.875, 0.3071], ["Si", 0.6223, 0.125, 0.3071], ["Ge", 0.8778, 0.375, 0.3071], ["Si", 0.6223, 0.625, 0.3071], ["Ge", 0.8778, 0.875, 0.3071], ["Si", 0.0027, 0.0, 0.2633], ["Ge", 0.2472, 0.25, 0.2633], ["Si", 0.0027, 0.5, 0.2633], ["Ge", 0.2472, 0.75, 0.2633], ["Si", 0.5027, 0.0, 0.2633], ["Ge", 0.7472, 0.25, 0.2633], ["Si", 0.5027, 0.5, 0.2633], ["Ge", 0.7472, 0.75, 0.2633], ["Si", 0.1223, 0.375, 0.2194], ["Ge", 0.3778, 0.125, 0.2194], ["Si", 0.1223, 0.875, 0.2194], ["Ge", 0.3778, 0.625, 0.2194], ["Si", 0.6223, 0.375, 0.2194], ["Ge", 0.8778, 0.125, 0.2194], ["Si", 0.6223, 0.875, 0.2194], ["Ge", 0.8778, 0.625, 0.2194], ["Si", 0.0027, 0.25, 0.1755], ["Ge", 0.2472, 0.0, 0.1755], ["Si", 0.0027, 0.75, 0.1755], ["Ge", 0.2472, 0.5, 0.1755], ["Si", 0.5027, 0.25, 0.1755], ["Ge", 0.7472, 0.0, 0.1755], ["Si", 0.5027, 0.75, 0.1755], ["Ge", 0.7472, 0.5, 0.1755], ["Si", 0.1223, 0.125, 0.1316], ["Ge", 0.3778, 0.375, 0.1316], ["Si", 0.1223, 0.625, 0.1316], ["Ge", 0.3778, 0.875, 0.1316], ["Si", 0.6223, 0.125, 0.1316], ["Ge", 0.8778, 0.375, 0.1316], ["Si", 0.6223, 0.625, 0.1316], ["Ge", 0.8778, 0.875, 0.1316], ["Si", 0.0071, 0.996, 0.0884], ["Ge", 0.2531, 0.2454, 0.0855], ["Si", 0.9999, 0.5062, 0.0894], ["Ge", 0.2588, 0.7404, 0.0876], ["Si", 0.5052, 0.0025, 0.0843], ["Ge", 0.7485, 0.2474, 0.0877], ["Si", 0.5095, 0.4951, 0.0879], ["Ge", 0.7465, 0.7521, 0.0826], ["Si", 0.1236, 0.384, 0.0487], ["Ge", 0.3965, 0.1364, 0.0358], ["Si", 0.1271, 0.8676, 0.0471], ["Ge", 0.4109, 0.6357, 0.0426], ["Si", 0.6122, 0.3576, 0.0428], ["Ge", 0.8913, 0.1269, 0.0458], ["Si", 0.6218, 0.8819, 0.0353], ["Ge", 0.8907, 0.6304, 0.0401], ["Si", 0.9964, 0.2723, 0.0049], ["Ge", 0.2726, 0.9692, 0.003], ["Si", 0.0462, 0.7325, 0.9969], ["Ge", 0.2531, 0.5164, 0.0082], ["Si", 0.5297, 0.2232, 0.972], ["Ge", 0.7486, 0.0387, 0.9962], ["Si", 0.4942, 0.7896, 0.9814], ["Ge", 0.7733, 0.4654, 0.0074], ["O", 0.1422, 0.7416, 0.8682], ["O", 0.0161, 0.5167, 0.9292], ["O", 0.7137, 0.5782, 0.5453], ["O", 0.8064, 0.0481, 0.6458], ["O", 0.3561, 0.1365, 0.6335], ["O", 0.9484, 0.7414, 0.5364], ["O", 0.2857, 0.1116, 0.8813], ["Mg", 0.7016, 0.9292, 0.6186], ["O", 0.9342, 0.2011, 0.7133], ["Ta", 0.3675, 0.8461, 0.5229], ["O", 0.9457, 0.938, 0.727], ["Ta", 0.8674, 0.0294, 0.8899], ["Mg", 0.2468, 0.1224, 0.5085], ["O", 0.3332, 0.8464, 0.8867], ["O", 0.2606, 0.8642, 0.7407], ["O", 0.0108, 0.4456, 0.4854], ["Mg", 0.5858, 0.1631, 0.7372], ["O", 0.6141, 0.0797, 0.6001], ["O", 0.2163, 0.5901, 0.8199], ["Ta", 0.204, 0.2036, 0.8372], ["O", 0.1094, 0.217, 0.5442], ["Mg", 0.3552, 0.7186, 0.7391], ["Ta", 0.7014, 0.22, 0.6294], ["O", 0.8385, 0.4645, 0.6997], ["O", 0.0461, 0.2187, 0.8071], ["O", 0.327, 0.542, 0.7418], ["Ta", 0.3205, 0.6965, 0.853], ["O", 0.0782, 0.0828, 0.6256], ["Mg", 0.9301, 0.3291, 0.6718], ["Ta", 0.6023, 0.6794, 0.7884], ["O", 0.3461, 0.3964, 0.6767], ["O", 0.2846, 0.4743, 0.5448], ["O", 0.384, 0.7075, 0.6753], ["O", 0.8442, 0.2975, 0.6206], ["O", 0.5754, 0.5204, 0.6869], ["O", 0.1052, 0.3378, 0.6523], ["Mg", 0.7558, 0.4767, 0.7562], ["Ta", 0.9257, 0.3252, 0.8379], ["Mg", 0.5877, 0.9002, 0.7211], ["Ta", 0.8811, 0.6016, 0.6669], ["Mg", 0.7538, 0.3092, 0.9322], ["O", 0.7652, 0.6582, 0.7756], ["O", 0.4609, 0.0268, 0.7299], ["O", 0.6081, 0.0861, 0.4643], ["O", 0.3929, 0.2011, 0.545], ["Mg", 0.8526, 0.8928, 0.5177], ["O", 0.748, 0.8223, 0.5738], ["Mg", 0.2224, 0.4559, 0.7822], ["Ta", 0.8301, 0.6754, 0.5718], ["O", 0.5331, 0.8866, 0.9381], ["Mg", 0.1378, 0.3887, 0.9322], ["O", 0.2867, 0.3276, 0.8169], ["O", 0.1499, 0.632, 0.9915], ["O", 0.7505, 0.7905, 0.4835], ["O", 0.5961, 0.3244, 0.6013], ["O", 0.8994, 0.6514, 0.8628], ["Ta", 0.0536, 0.0746, 0.5688], ["Ta", 0.4465, 0.103, 0.5881], ["Mg", 0.612, 0.6968, 0.5094], ["O", 0.1094, 0.2745, 0.8831], ["O", 0.8757, 0.3416, 0.9853], ["O", 0.7078, 0.0267, 0.7284], ["O", 0.2321, 0.9926, 0.9472], ["O", 0.8226, 0.3476, 0.7954], ["O", 0.3758, 0.0103, 0.4865], ["Ta", 0.8675, 0.5616, 0.9132], ["O", 0.6719, 0.1717, 0.9713], ["Mg", 0.8913, 0.7834, 0.7506], ["O", 0.2483, 0.8002, 0.4807], ["O", 0.4925, 0.45, 0.4822], ["O", 0.6315, 0.8693, 0.7879], ["Ta", 0.2985, 0.021, 0.7444], ["O", 0.4181, 0.7226, 0.8047], ["Mg", 0.1338, 0.8604, 0.9145], ["O", 0.0219, 0.4627, 0.826], ["O", 0.2585, 0.2912, 0.4803], ["Ta", 0.5384, 0.6792, 0.6628], ["Ta", 0.4013, 0.9991, 0.9062], ["Mg", 0.632, 0.4956, 0.5955], ["O", 0.5107, 0.0043, 0.8618], ["O", 0.544, 0.729, 0.7321], ["O", 0.3567, 0.8361, 0.9863], ["O", 0.7771, 0.7123, 0.9299], ["O", 0.719, 0.9144, 0.8835], ["O", 0.5759, 0.518, 0.7722], ["Ta", 0.4547, 0.4426, 0.7202], ["Ta", 0.8546, 0.0539, 0.7031], ["O", 0.0184, 0.7163, 0.7839], ["Ta", 0.3233, 0.605, 0.5799], ["O", 0.992, 0.922, 0.4774], ["O", 0.6038, 0.8382, 0.6594], ["O", 0.6144, 0.697, 0.8542], ["O", 0.7435, 0.4901, 0.9514], ["Mg", 0.3919, 0.3556, 0.5149], ["O", 0.1221, 0.6265, 0.4485], ["O", 0.6187, 0.135, 0.7981], ["O", 0.3907, 0.5847, 0.8851], ["O", 0.1404, 0.3878, 0.7335], ["O", 0.0174, 0.794, 0.9529], ["O", 0.199, 0.1235, 0.713], ["O", 0.1333, 0.1081, 0.4524], ["O", 0.2359, 0.5574, 0.6265], ["O", 0.4777, 0.2975, 0.7435], ["O", 0.2525, 0.0749, 0.7985], ["Mg", 0.1972, 0.1786, 0.6542], ["O", 0.1714, 0.975, 0.5409], ["O", 0.4855, 0.6023, 0.608], ["O", 0.8531, 0.1987, 0.8859], ["O", 0.6221, 0.6209, 0.4501], ["O", 0.0521, 0.5766, 0.6838], ["O", 0.4106, 0.9452, 0.5713], ["O", 0.8267, 0.0223, 0.8297], ["O", 0.6694, 0.2339, 0.6856], ["Mg", 0.1349, 0.1256, 0.9236], ["O", 0.7295, 0.6149, 0.6298], ["Ta", 0.0467, 0.6394, 0.8321], ["Mg", 0.0806, 0.2247, 0.7448], ["Mg", 0.1346, 0.3761, 0.5196], ["Ta", 0.6541, 0.9984, 0.8246], ["O", 0.2883, 0.4493, 0.9578], ["O", 0.0832, 0.2391, 0.9654], ["Mg", 0.0999, 0.8131, 0.5184], ["Ta", 0.181, 0.4635, 0.6794], ["O", 0.4578, 0.1207, 0.9437], ["O", 0.2416, 0.7446, 0.56], ["O", 0.8299, 0.0108, 0.9479], ["O", 0.516, 0.8561, 0.4866], ["O", 0.5347, 0.6744, 0.9496], ["O", 0.842, 0.7372, 0.6945], ["O", 0.9473, 0.611, 0.6098], ["O", 0.0325, 0.0034, 0.8918], ["Mg", 0.4499, 0.497, 0.9358], ["O", 0.5424, 0.3429, 0.943], ["Ta", 0.6403, 0.7712, 0.9059], ["O", 0.4474, 0.6985, 0.5351], ["O", 0.9016, 0.0263, 0.5542], ["O", 0.8312, 0.419, 0.8812]]}, "structure_after_r2scan": {"lattice_angstrom": [[11.106, 0.0, 0.0], [0.0, 11.106, 0.0], [0.0, 0.0, 31.641]], "sites_fractional": [["Si", 0.0274, 0.0072, 0.4378], ["Ge", 0.2215, 0.2344, 0.4292], ["Si", 0.0278, 0.5166, 0.4433], ["Ge", 0.2293, 0.7324, 0.4293], ["Si", 0.4987, 0.9844, 0.4598], ["Ge", 0.7174, 0.2124, 0.46], ["Si", 0.5335, 0.5055, 0.4393], ["Ge", 0.7258, 0.7437, 0.4354], ["Si", 0.108, 0.3802, 0.3907], ["Ge", 0.3862, 0.1163, 0.3964], ["Si", 0.1205, 0.877, 0.3888], ["Ge", 0.3852, 0.6117, 0.396], ["Si", 0.6325, 0.3556, 0.399], ["Ge", 0.8683, 0.1241, 0.4027], ["Si", 0.6031, 0.8832, 0.395], ["Ge", 0.8786, 0.6193, 0.398], ["Si", 0.9902, 0.2418, 0.3524], ["Ge", 0.2524, 0.0024, 0.3501], ["Si", 0.9968, 0.7459, 0.3509], ["Ge", 0.2471, 0.4982, 0.3508], ["Si", 0.5039, 0.2495, 0.3525], ["Ge", 0.7456, 0.0009, 0.354], ["Si", 0.4982, 0.7477, 0.3515], ["Ge", 0.7451, 0.4933, 0.3537], ["Si", 0.1223, 0.125, 0.3071], ["Ge", 0.3778, 0.375, 0.3071], ["Si", 0.1223, 0.625, 0.3071], ["Ge", 0.3778, 0.875, 0.3071], ["Si", 0.6223, 0.125, 0.3071], ["Ge", 0.8778, 0.375, 0.3071], ["Si", 0.6223, 0.625, 0.3071], ["Ge", 0.8778, 0.875, 0.3071], ["Si", 0.0027, 0.0, 0.2633], ["Ge", 0.2472, 0.25, 0.2633], ["Si", 0.0027, 0.5, 0.2633], ["Ge", 0.2472, 0.75, 0.2633], ["Si", 0.5027, 0.0, 0.2633], ["Ge", 0.7472, 0.25, 0.2633], ["Si", 0.5027, 0.5, 0.2633], ["Ge", 0.7472, 0.75, 0.2633], ["Si", 0.1223, 0.375, 0.2194], ["Ge", 0.3778, 0.125, 0.2194], ["Si", 0.1223, 0.875, 0.2194], ["Ge", 0.3778, 0.625, 0.2194], ["Si", 0.6223, 0.375, 0.2194], ["Ge", 0.8778, 0.125, 0.2194], ["Si", 0.6223, 0.875, 0.2194], ["Ge", 0.8778, 0.625, 0.2194], ["Si", 0.0027, 0.25, 0.1755], ["Ge", 0.2472, 0.0, 0.1755], ["Si", 0.0027, 0.75, 0.1755], ["Ge", 0.2472, 0.5, 0.1755], ["Si", 0.5027, 0.25, 0.1755], ["Ge", 0.7472, 0.0, 0.1755], ["Si", 0.5027, 0.75, 0.1755], ["Ge", 0.7472, 0.5, 0.1755], ["Si", 0.1223, 0.125, 0.1316], ["Ge", 0.3778, 0.375, 0.1316], ["Si", 0.1223, 0.625, 0.1316], ["Ge", 0.3778, 0.875, 0.1316], ["Si", 0.6223, 0.125, 0.1316], ["Ge", 0.8778, 0.375, 0.1316], ["Si", 0.6223, 0.625, 0.1316], ["Ge", 0.8778, 0.875, 0.1316], ["Si", 0.0031, 0.9984, 0.0895], ["Ge", 0.2504, 0.2472, 0.0866], ["Si", 0.9975, 0.5086, 0.0902], ["Ge", 0.2551, 0.7434, 0.0882], ["Si", 0.5019, 0.0049, 0.0849], ["Ge", 0.7454, 0.2503, 0.0884], ["Si", 0.5065, 0.4975, 0.0883], ["Ge", 0.7452, 0.7537, 0.0836], ["Si", 0.1203, 0.3854, 0.0502], ["Ge", 0.3887, 0.1375, 0.0368], ["Si", 0.1194, 0.8688, 0.0485], ["Ge", 0.4052, 0.6362, 0.0432], ["Si", 0.6081, 0.3608, 0.0431], ["Ge", 0.8872, 0.1286, 0.0469], ["Si", 0.6188, 0.883, 0.0367], ["Ge", 0.8879, 0.633, 0.0406], ["Si", 0.9886, 0.2775, 0.0074], ["Ge", 0.2632, 0.9727, 0.0068], ["Si", 0.043, 0.7332, 0.9986], ["Ge", 0.2475, 0.5169, 0.0099], ["Si", 0.5236, 0.2292, 0.9777], ["Ge", 0.7428, 0.0404, 0.9989], ["Si", 0.4841, 0.792, 0.9861], ["Ge", 0.768, 0.4702, 0.0105], ["O", 0.1265, 0.756, 0.8686], ["O", 0.0084, 0.5247, 0.9338], ["O", 0.6901, 0.5831, 0.5471], ["O", 0.7984, 0.055, 0.6507], ["O", 0.3574, 0.1442, 0.6345], ["O", 0.941, 0.7367, 0.5323], ["O", 0.2728, 0.1208, 0.8852], ["Mg", 0.6959, 0.9274, 0.6239], ["O", 0.9194, 0.2078, 0.7185], ["Ta", 0.3528, 0.8599, 0.5258], ["O", 0.9269, 0.9406, 0.7307], ["Ta", 0.8571, 0.0366, 0.8928], ["Mg", 0.2502, 0.1285, 0.5086], ["O", 0.3169, 0.8536, 0.8921], ["O", 0.2418, 0.8623, 0.7461], ["O", 0.0053, 0.4472, 0.4862], ["Mg", 0.5664, 0.1662, 0.7419], ["O", 0.616, 0.079, 0.6031], ["O", 0.202, 0.591, 0.8265], ["Ta", 0.1891, 0.2087, 0.8403], ["O", 0.1117, 0.2111, 0.5461], ["Mg", 0.3413, 0.7212, 0.743], ["Ta", 0.6939, 0.2216, 0.6343], ["O", 0.8034, 0.4712, 0.7073], ["O", 0.0321, 0.2237, 0.8096], ["O", 0.3192, 0.5479, 0.7533], ["Ta", 0.305, 0.7037, 0.8576], ["O", 0.0875, 0.0524, 0.6233], ["Mg", 0.9193, 0.3483, 0.6812], ["Ta", 0.586, 0.6892, 0.7931], ["O", 0.3338, 0.4109, 0.6829], ["O", 0.2724, 0.4791, 0.5447], ["O", 0.3654, 0.7058, 0.6791], ["O", 0.8266, 0.3185, 0.6301], ["O", 0.5549, 0.5297, 0.6943], ["O", 0.1081, 0.3072, 0.652], ["Mg", 0.7385, 0.4851, 0.7642], ["Ta", 0.9142, 0.3312, 0.842], ["Mg", 0.5703, 0.9034, 0.724], ["Ta", 0.8412, 0.5921, 0.6668], ["Mg", 0.7369, 0.3183, 0.9352], ["O", 0.7492, 0.67, 0.7792], ["O", 0.443, 0.0279, 0.7345], ["O", 0.6072, 0.0803, 0.4662], ["O", 0.39, 0.2124, 0.5444], ["Mg", 0.8491, 0.8975, 0.5168], ["O", 0.7509, 0.8264, 0.5785], ["Mg", 0.197, 0.4609, 0.7854], ["Ta", 0.8195, 0.679, 0.5673], ["O", 0.5206, 0.894, 0.9428], ["Mg", 0.1281, 0.395, 0.9346], ["O", 0.2693, 0.3325, 0.8191], ["O", 0.1508, 0.6373, 0.9932], ["O", 0.7372, 0.7908, 0.4882], ["O", 0.5759, 0.3116, 0.6031], ["O", 0.8895, 0.6585, 0.8664], ["Ta", 0.0609, 0.0619, 0.567], ["Ta", 0.4527, 0.1253, 0.5893], ["Mg", 0.5885, 0.6971, 0.5098], ["O", 0.0927, 0.2827, 0.8854], ["O", 0.8671, 0.3461, 0.9887], ["O", 0.6903, 0.031, 0.7327], ["O", 0.2205, 0.9997, 0.9514], ["O", 0.8063, 0.3532, 0.801], ["O", 0.3718, 0.0169, 0.4858], ["Ta", 0.8603, 0.5715, 0.9179], ["O", 0.6638, 0.1713, 0.9751], ["Mg", 0.8778, 0.7807, 0.7511], ["O", 0.2498, 0.8019, 0.48], ["O", 0.4884, 0.4618, 0.4842], ["O", 0.6141, 0.8778, 0.7923], ["Ta", 0.2811, 0.0186, 0.749], ["O", 0.4035, 0.7321, 0.8103], ["Mg", 0.1245, 0.8683, 0.9168], ["O", 0.0085, 0.4691, 0.8277], ["O", 0.2512, 0.2952, 0.4806], ["Ta", 0.519, 0.6765, 0.6643], ["Ta", 0.3892, 0.0074, 0.9109], ["Mg", 0.6091, 0.4909, 0.5948], ["O", 0.496, 0.0094, 0.8659], ["O", 0.5251, 0.7361, 0.7376], ["O", 0.3467, 0.8406, 0.9901], ["O", 0.7665, 0.7222, 0.9342], ["O", 0.7044, 0.9269, 0.8882], ["O", 0.5626, 0.525, 0.7794], ["Ta", 0.4385, 0.4505, 0.7288], ["Ta", 0.8383, 0.0608, 0.7087], ["O", 0.0063, 0.7145, 0.784], ["Ta", 0.3049, 0.6091, 0.5804], ["O", 0.9882, 0.9223, 0.4768], ["O", 0.59, 0.8351, 0.6632], ["O", 0.604, 0.7055, 0.8587], ["O", 0.7351, 0.4987, 0.9547], ["Mg", 0.3827, 0.3652, 0.5143], ["O", 0.118, 0.6311, 0.4518], ["O", 0.6034, 0.1431, 0.803], ["O", 0.3768, 0.5945, 0.8904], ["O", 0.1272, 0.391, 0.7337], ["O", 0.0105, 0.7921, 0.9544], ["O", 0.1828, 0.1165, 0.7154], ["O", 0.1289, 0.1105, 0.4528], ["O", 0.2145, 0.5543, 0.6262], ["O", 0.4608, 0.302, 0.7496], ["O", 0.2353, 0.0777, 0.8021], ["Mg", 0.1934, 0.1519, 0.6551], ["O", 0.1794, 0.9678, 0.5367], ["O", 0.462, 0.5954, 0.6109], ["O", 0.8392, 0.2059, 0.8898], ["O", 0.6182, 0.6239, 0.4505], ["O", 0.0068, 0.5182, 0.6747], ["O", 0.4092, 0.968, 0.5706], ["O", 0.8134, 0.0276, 0.833], ["O", 0.649, 0.2315, 0.689], ["Mg", 0.1237, 0.1314, 0.9263], ["O", 0.6924, 0.6048, 0.6343], ["Ta", 0.0337, 0.6468, 0.8341], ["Mg", 0.0716, 0.2266, 0.747], ["Mg", 0.1257, 0.3722, 0.5207], ["Ta", 0.64, 0.0057, 0.8287], ["O", 0.2819, 0.4486, 0.9597], ["O", 0.0737, 0.2454, 0.9676], ["Mg", 0.0936, 0.8016, 0.5127], ["Ta", 0.1641, 0.4453, 0.675], ["O", 0.4493, 0.1299, 0.9466], ["O", 0.2221, 0.7478, 0.5605], ["O", 0.827, 0.0158, 0.9512], ["O", 0.5024, 0.8548, 0.4882], ["O", 0.5258, 0.6808, 0.9529], ["O", 0.8383, 0.7325, 0.6942], ["O", 0.9145, 0.6155, 0.6099], ["O", 0.0227, 0.011, 0.8938], ["Mg", 0.4435, 0.5015, 0.9388], ["O", 0.5395, 0.347, 0.9467], ["Ta", 0.6296, 0.7808, 0.9103], ["O", 0.4325, 0.7116, 0.5418], ["O", 0.9058, 0.0226, 0.5546], ["O", 0.826, 0.4291, 0.8853]]}, "definitions": "The barrier for holes is the channel's valence edge less the insulator's, and that for electrons is the insulator's conduction edge less the channel's. By our own rule, the glass's valence edge passes over one filled level for every 20 anions, which in oxides usually puts it 0.2 to 0.7 eV under the highest, and with nitrogen can put it further. Its conduction edge passes over up to as many empty levels that are spread over fewer than ten atoms.", "run_times": ["r²SCAN and HSE06 on the channel's crystal in our DFT code (8 atoms): 40 s on 16 vCPUs (AMD EPYC).", "melt, quench and vibrations of the glass with PET-MAD, 6 runs (110 atoms): 1,496 to 3,610 s each on 4 vCPUs (AMD EPYC).", "r²SCAN relaxation of the glass in our DFT code, 6 runs (110 atoms): 138 to 618 s each on 16 vCPUs (AMD EPYC, Intel Xeon).", "levels of the glass in our DFT code, once with HSE06 and twice with dielectric-dependent PBE0, 6 runs (110 atoms): 251 to 332 s each on 16 vCPUs (AMD EPYC).", "melt and quench of the insulator on the channel with PET-MAD, 10 runs (225 atoms): 567 to 3,404 s each on 16 vCPUs (AMD EPYC, Intel Xeon).", "r²SCAN relaxation of the stack in our DFT code, 10 runs (225 atoms): 135 to 508 s each on 16 vCPUs (AMD EPYC, Intel Xeon)."]}